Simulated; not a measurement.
{"formula": "HfZr2Ni2", "space_group": "P4/mbm", "property": "Bader charges", "method": {"name": "r²SCAN, with Bader's analysis of the density", "program": "our DFT code", "known_error": "In our tests on over 100 crystals, our DFT code's and VASP's mean charges of an element differed by 0.01 e in the median, and by about 0.3 e at most, in perchlorates, where our DFT code's match a calculation with all the electrons."}, "notes": ["A Bader charge is not an oxidation state: in a salt it's usually smaller, and in an alloy it also counts how the atoms share the space.", "Our own script averages the atoms' charges, and gives any maximum of the density on a bond between two like atoms of a non-metal or metalloid to those atoms.", "Electrons between the atoms, as in an electride, count as an atom's unless the density has a maximum there.", "The values leave out spin–orbit coupling."], "structure": {"cell": {"a": 7.294, "c": 3.296}, "sites": [["Hf", "2a", 0, 0, 0], ["Zr", "4h", 0.1677, 0.6677, 0.5], ["Ni", "4g", 0.3753, 0.8753, 0]], "relaxed_in": "r²SCAN", "starting_structure": "a calculated one from the Alexandria database"}, "values": {"mean_charges_e": {"Hf": 0.62, "Zr": 1.3, "Ni": -1.61}, "mean_basin_volumes_Å3": {"Hf": 19.5, "Zr": 15.1, "Ni": 19.1}}, "ground_state": {"method": "r²SCAN", "program": "our DFT code", "energy_above_hull_meV_per_atom": 63, "magnetic_order": "none"}, "run_times": {"this_property": ["Our DFT code, r²SCAN single point with Bader charges (10 atoms, 500 k-points): 31 s on 4 vCPUs (AMD EPYC)."]}}